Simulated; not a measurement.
{"formula": "CuCdGe2O6", "space_group": "C2/c", "property": "magnetic ground state among collinear orders", "method": {"name": "r²SCAN+U (U = 3 eV on Cu)", "program": "dft", "known_error": "It can choose the wrong order, or give one to a crystal that really has none, and on three antiferromagnets of divalent Cu in our tests, r²SCAN with a U made the strongest coupling 1.3 to 1.9 times the measured one. Its competing phases and elements may have used any of our builds. Put on one zero, their energies agreed within 0.13 meV per atom in nine of ten, but about one magnetic run in fifty ended in another state."}, "notes": ["The moments are spins alone, and a site's is that within a sphere whose radius is about 0.4 of its atom's shortest bond.", "A label such as O1 counts that element's sites, in the structure's order.", "In our tests on ten oxides and oxychlorides of divalent Cu, the gap in r²SCAN with a U missed measured ones by 0.4 eV on average, and was from 1.0 too narrow to 0.4 too wide."], "caution": "Some of these results are doubtful; see the notes after them.", "values": {"magnetic_order": "ferromagnetic", "kind_of_order_is_decided_in_this_method": false, "net_moment_μB_per_formula_unit": 1.0, "magnetisation_T": 0.091, "site_moments_μB": {"Cu": 0.71, "O1": 0.04, "O2": 0.05}, "list_of_orders": [{"order": "spins opposed in none of the Cu–Cu pairs at 4.93 Å and half at 5.44 Å", "energy_meV_per_magnetic_atom": -0.1}, {"order": "parallel spins", "energy_meV_per_magnetic_atom": 0}, {"order": "spins opposed in none of the Cu–Cu pairs at 4.93 Å and all at 5.44 Å", "energy_meV_per_magnetic_atom": 0.2}, {"order": "spins opposed in half of the Cu–Cu pairs at 4.93 Å and half at 5.44 Å", "energy_meV_per_magnetic_atom": 0.2}, {"order": "spins opposed in all of the Cu–Cu pairs at 4.93 Å and none at 5.44 Å", "energy_meV_per_magnetic_atom": 0.2}]}, "structure": {"cell": {"a": 10.254, "b": 9.488, "c": 5.619, "beta": 110.11}, "sites": [["Cu", "4e", 0, 0.2453, 0.25], ["Cd", "4e", 0, 0.8995, 0.25], ["Ge", "8f", 0.1955, 0.4138, 0.7133], ["O", "8f", 0.1167, 0.2551, 0.5906], ["O", "8f", 0.1232, 0.0931, 0.1661], ["O", "8f", 0.1382, 0.4596, 0.9671]], "relaxed_in": "r²SCAN+U (U = 3 eV on Cu)", "starting_structure": "a calculated one from the Alexandria database"}, "ground_state": {"method": "r²SCAN+U", "program": "dft", "energy_above_hull_meV_per_atom": 37}, "notes_on_the_results": {"notes": ["By their coarse meshes of k-points, the list's energies can be several meV off.", "The lowest orders that were compared lie within 1 meV per magnetic atom of each other, so in this method the crystal would order only below about 10 K, if at all, unless other pairs of spins couple more strongly.", "The magnetic order is undecided, since the lowest states are too close to rank with confidence. One of them has opposed spins and no net moment, and the values are for another.", "No state is clearly lower than this one, of those found from 11 collinear starts. The list's distances and energies, per Cu, are from rougher runs with fewer k-points, on the structure relaxed from parallel spins. With the full k-points, and relaxed only where that promised a gain, the best other state lies 0.1 meV per Cu lower. That is so slight that parallel spins are shown by convention. The gap depends on the order: in r²SCAN+U and on the same k-points, another state, with opposed spins and no net moment, has a gap that is 0.16 eV wider. The list leaves out further states, from +0.2 up.", "The electrons with a U may settle in several states, and this is the lowest that a search found in this cell."]}}